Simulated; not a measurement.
{"formula": "NaTl2MnCl6", "space_group": "I4/m", "property": "band gap", "method": {"name": "HSE06, without phonons or spin–orbit coupling, but for the values that name the coupling", "program": "dft", "known_error": "In our tests on 44 magnetic insulators of 3d metals, HSE06 missed the measured gap, mostly an edge of absorption, by 0.7 eV on average, and was usually too wide."}, "notes": ["The least direct gap is taken within one spin.", "HSE06's band edges were sought on its k-mesh, at points where the ground state's bands lie at or near their edges, and where its own levels pointed to a narrower gap. So a place that symmetry doesn't fix is usually taken from those bands, and is only rough.", "That is with the moments along c, and is only an estimate, since a magnet's band edges may be other states in the two methods.", "Coordinates of k are in the reciprocal axes of the conventional cell.", "The remaining notes are on the crystal's structure and ground state.", "r²SCAN+U+rVV10 can choose the wrong magnetic order, or give one to a crystal that really has none."], "structure": {"cell": {"a": 6.866, "c": 10.667}, "sites": [["Na", "2a", 0, 0, 0], ["Tl", "4d", 0, 0.5, 0.25], ["Mn", "2b", 0, 0, 0.5], ["Cl", "4e", 0, 0, 0.255], ["Cl", "8h", 0.2135, 0.3267, 0]], "relaxed_in": "r²SCAN+U+rVV10 (U = 1.7 eV on Mn)", "starting_structure": "a calculated one from the Alexandria database"}, "values": {"band_gap_eV": 1.62, "gap_type": "between opposite spins", "valence_top_at": "zone-boundary point k = (0.5, 0.5, 0)", "conduction_bottom_at": "near k = (0.5, 0.5, 0.5)", "least_direct_gap_eV": 1.67, "least_direct_gap_at": "zone-boundary point k = (0.5, 0.5, 0)", "band_gap_with_spin_orbit_eV": 1.62, "sizes_of_the_largest_moments_within_atomic_spheres_μB": {"Mn": 3.71}}, "ground_state": {"method": "r²SCAN+U+rVV10", "program": "dft", "energy_above_hull_meV_per_atom": 49, "band_gap_eV": 0.72, "band_gap_with_spin_orbit_eV": 0.73, "magnetic_order": "ferromagnetic"}, "notes_on_the_results": {"notes": ["The valence top is in the minority spin, and the conduction bottom in the other.", "At their nearest, the two edges' k-points lie 0.29 Å⁻¹ apart.", "Spin–orbit coupling doesn't change the gap in r²SCAN+U+rVV10 on this structure, and so is taken not to change HSE06's.", "The remaining notes are on the crystal's structure and ground state.", "The crystal's relaxation began in space group P-1 with 10 atoms in the primitive cell, and ended within 0.03 Å of the higher symmetry of space group I4/m."]}, "run_times": {"this_property": ["HSE06 single point with band energies (10 atoms, 3×3×3 k-mesh, bands at 12 k-points, spin-polarised): 19 s on 16 vCPUs (AMD EPYC)."]}}